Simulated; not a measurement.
{"formula": "PaSc2Os3", "space_group": "P-3m1", "property": "orbital make-up of the electronic states", "method": {"name": "r²SCAN, with Löwdin's projections of the states", "program": "our DFT code", "known_error": "In our tests on 61 crystals, our DFT code and VASP agreed within 0.05 eV on a centre and 1 point on a share nine times in ten, but another choice of orbitals often changes a share by 10 to 60% of itself, and typically moves a centre by 0.1 eV, or by 0.3 for an early metal's d and 0.7 for a metal's p."}, "notes": ["Our DFT code projects the states on free atoms' orbitals, made orthogonal by Löwdin's method, and our own script averages over energy, so counts and shares are approximate.", "A shell's centre is the mean energy of the middle 80% of its filled states, over all its element's atoms, and its marks are the means around their 10% and 90% points. Its count includes its share of the bonds, so a formally empty shell has one too.", "Energies are from the Fermi level, and states are counted down to −12 eV, or −17 for Pa 6d and Sc 3d. A shell may have gaps between its marks, so its centre is a mean and needn't be a level. Weight in a distant band can pull a mark far out, and the centre too.", "In reality the 5f states of Pa are much changed by spin–orbit coupling and by correlation, which are left out, so their figures are only a rough guide.", "Densities of states are of both spins, and are converged to about 5%, except beside narrow peaks and in dips. Those at the Fermi level are averaged over about 0.1 eV, so beside a steep edge they take in its tail.", "The rest of the states lies in shells that aren't named, such as most elements' outer s, or in no orbital, as between the atoms. Most metals' empty p shells aren't projected on, so their neighbours' counts and shares take in part of that weight.", "The d shells of Pa and Sc are wide enough to take in part of the neighbours' states, so their weight in the filled states and at the Fermi level can be too high.", "These states are calculated without spin–orbit coupling, which would split Os 5d.", "The remaining notes are on the crystal's structure and ground state.", "Few compounds of Pa have been made, so a missing competing phase is likelier than usual.", "DFT can miss strong correlation in the 5f bands of protactinium, so the real states at the Fermi level may be quite different."], "values": {"filled_shells": {"Pa 6d": {"electrons_per_atom": 3.5, "centre_eV": -3.46, "lower_mark_eV": -5.0, "upper_mark_eV": -1.3}, "Pa 5f": {"electrons_per_atom": 1.7, "centre_eV": -2.08, "lower_mark_eV": -3.6, "upper_mark_eV": -0.7}, "Sc 3d": {"electrons_per_atom": 1.8, "centre_eV": -2.57, "lower_mark_eV": -4.5, "upper_mark_eV": -0.9}, "Os 5d": {"electrons_per_atom": 7.0, "centre_eV": -2.55, "lower_mark_eV": -4.2, "upper_mark_eV": -1.1}}, "states_at_the_fermi_level_per_eV_per_atom": 0.29, "mean_states_per_eV_per_atom_in_ranges_from_the_fermi_level": {"−1.5 to 0 eV": 0.67, "−0.3 to 0 eV": 0.34, "0 to 0.3 eV": 0.27, "0 to 1.5 eV": 1.04}, "shares_at_the_fermi_level_percent": {"Os 5d": 45, "Sc 3d": 12, "Pa 5f": 12, "Pa 6d": 9, "the rest": 21}, "states_at_the_fermi_level_per_eV_per_atom_of_its_element": {"Pa 6d": 0.16, "Pa 5f": 0.21, "Sc 3d": 0.11, "Os 5d": 0.26}}, "structure": {"cell": {"a": 4.68, "c": 5.664}, "sites": [["Pa", "1a", 0, 0, 0], ["Sc", "2d", "1/3", "2/3", 0.3452], ["Os", "1b", 0, 0, 0.5], ["Os", "2d", "1/3", "2/3", 0.8345]], "relaxed_in": "r²SCAN", "starting_structure": "a calculated one from the Alexandria database"}, "ground_state": {"method": "r²SCAN", "program": "our DFT code", "energy_above_hull_meV_per_atom": 1, "magnetic_order": "none"}, "notes_on_the_results": {"notes": ["Within 1.5 eV of the Fermi level the density of states, per eV and atom and averaged over about 0.1 eV, is highest (1.63) at +1.20 eV. Within 1.5 eV of the Fermi level it is lowest (0.27) at +0.20 eV."]}, "run_times": {"this_property": ["Our DFT code, r²SCAN single point with density of states (6 atoms, 567 k-points, 3,072-point k-mesh for the density of states): 19 s on 16 vCPUs (Intel Xeon)."]}}